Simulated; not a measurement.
{"title": "Next cycle's ligand exchange, on α-cristobalite SiO₂(101) with 4.9 single silanols per nm²: first ZrCl₄ binds at O–H and loses Cl as HCl; then H₂O replaces the grafted group's Cl with OH, releasing HCl (three times); and in this step InMe₃ binds at the grafted group's O–H and loses Me as CH₄", "sort": "next cycle's ligand exchange", "process": "Steps of this sort occur in a precursor's half-cycle of atomic layer deposition. These molecules and this surface are one of many combinations that were calculated for comparison, and need not be a working process.", "equation": "Zr–O–H* + InMe₃ → Zr–O–InMe₂* + CH₄", "notation": "A star marks what is bound to the surface. The atoms before a grafted atom count the surface's hydrogens that its ligands have taken, and it may be bonded to more. Me is methyl.", "surface": "α-cristobalite SiO₂(101) with 4.9 single silanols per nm², carrying the product of O–H* + ZrCl₄ → O–ZrCl₃* + HCl, and then of O–ZrCl₃* + H₂O → O–ZrCl₂(OH)* + HCl, and then of O–ZrCl₂(OH)* + H₂O → O–ZrCl(OH)₂* + HCl, and then of O–ZrCl(OH)₂* + H₂O → O–Zr(OH)₃* + HCl. Its Zr atom is bonded to one O and one OH of the face's own", "molecules": ["ZrCl₄, zirconium tetrachloride", "H₂O, water", "InMe₃, trimethylindium (TMIn)", "CH₄, methane"], "series": [{"series": "on α-cristobalite SiO₂(101) with 4.9 single silanols per nm²: first ZrCl₄ binds at O–H and loses Cl as HCl; then H₂O replaces the grafted group's Cl with OH, releasing HCl (three times); and in this step MMe₃ binds at the grafted group's O–H and loses Me as CH₄", "what_changes": "the central atom M", "here": "In"}, {"series": "on α-cristobalite SiO₂(101) with 4.9 single silanols per nm², at a grafted M–OH: InMe₃ binds at O–H and loses Me as CH₄", "what_changes": "the hydroxide or amide that is grafted beneath", "here": "Zr(OH)₃"}], "method": {"slab": "The slab was cut from the bulk crystal, with two sheets of tetrahedra. Its lowest layers are held at the bulk's places, and their cut bonds are capped with H. Its top was annealed with the learned potential PET-MAD-S 1.6, and r²SCAN+rVV10 then chose among several forms. The cell has r²SCAN+rVV10's own lattice constants. For this record DFT relaxed all but the 40 held atoms of the slab's 118 (ZrSi₃₂H₁₈O₆₇), in a periodic cell of 12.86 by 12.86 Å at 99° (1.63 nm²) that is 27.5 Å high. Any DFT that went into making the slab beforehand, as for its lattice constants, was done in our DFT code, another plane-wave PAW code.", "dft": "Plane-wave PAW DFT in VASP 6.6.1, with a cutoff of 500 eV, the Γ point alone, Gaussian smearing of 0.01 eV and a dipole correction. Each gas is one molecule in a box, at the same cutoff. The PAW datasets are VASP's C_GW_new, H_GW, In_d, O_GW_new, Si and Zr_sv_GW, whose projectors are applied in real space on slabs. Structures were converged on r²SCAN+rVV10's own forces, to 0.03 eV/Å unless a doubt says otherwise, by our optimiser, in which a learned potential only chooses the next point. Each energy is then a single point from a fresh start, with its total moment held at a whole number. Where a closed shell on a slab had orbitals that polarise easily, or a narrow gap, a start with opposed moments was tried too, and a triplet if that won, if the gap was narrow or, in r²SCAN+rVV10, if one atom had filled and empty levels close together. A molecule with a small gap was tried at other total moments. Other methods began from r²SCAN+rVV10's moments, and on a slab kept an open shell's total. The lowest state is given, and that search can miss a lower one. The values in HSE06-D3(BJ), rev-vdW-DF2 and RPBE are such single points on r²SCAN+rVV10's structures, and not those methods' own minima or saddles. RPBE has no dispersion term, so can put a state that dispersion binds, as it does a large adsorbed molecule, far too high. Short launches in RPBE start each run, seed its spins, and print the charges of r²SCAN+rVV10's orbitals, which they then hold still. Their energies and forces, of which VASP can warn, aren't used.", "search": "Paths were searched with the potential PET-MAD (PET-MAD-S 1.6, learned from r²SCAN without spin), with D3(BJ) added. From 8 choices of reacting atoms it relaxed 224 poses with the bonds half made, tried to climb from 32 of them to saddles, and drove the bonds from 20 other starts, and found 47 paths, repeats included. The choices were of these sorts: at an OH bonded to one Zr, with that group's own hydrogen; at an OH bonded to one Zr, with the proton of a neighbour, an OH bonded to one Zr. A second learned potential made 180 further searches for saddles and relaxed 200 poses of the adsorbed gas. 7 of the lowest paths were then tried in DFT. The record gives one that runs downhill from the gas if there is one, and otherwise the lowest, preferring those without side reactions. Each saddle has a negative curvature in DFT, and was followed down on both sides. A lower path, or another reaction altogether, may exist. Any barrier between the gas and the path's start wasn't searched for in DFT.", "zero_point_terms": "They are harmonic, from the vibrations of 18 atoms at and around the reacting bonds, with all the others held. Each is for r²SCAN+rVV10's own states, and needn't suit a method whose value is between others. DFT's are from central differences of 0.03 Å, which soften the turning of an X–H, so that a free H₂'s or HF's reads up to about 200i cm⁻¹. "}, "known_errors": ["This sort of step missed our check against measurements. Against 4 measured apparent activation energies, of silanes with silica's OH and of water with Al–CH₃, with zero-point terms added, r²SCAN+rVV10 was off by 0.27 eV on average (31% of their mean size), and too low in 2. On the same structures the error was 0.26 eV (30%) in HSE06-D3(BJ), 0.28 eV (33%) in rev-vdW-DF2, 0.48 eV (56%) in RPBE. Of 5 differences over 0.3 eV between those cases, r²SCAN+rVV10 had the right sign in 3, and was off by 0.45 eV (55%) on average. One reference was measured in supercritical CO₂, and one is our slope through two measured rates. No barrier of a metal precursor, or on a nitride, was checked. As a rough test of energies, one molecule's ligand exchanges in r²SCAN+rVV10 released this share of a whole cycle's measured heat, which includes the film's condensation: 72% for Al₂O₃. These checks, and any counts of repeated searches, are from calculations in our DFT code, another code. On our DFT code's structures for 81 cases, VASP's barriers and energies differed from that code's by a mean 0.016 eV in r²SCAN+rVV10 (1.4% of their mean size), by 0.009 eV or less in HSE06-D3(BJ) and RPBE (under 1%), and by 0.031 eV in rev-vdW-DF2 (3%). In the 38 quickest of 64 cases that were repeated whole, r²SCAN+rVV10's values differed by a median 0.013 eV (1%). But three of those searches ended with another path or site, and had values up to fourfold, or 1.5 eV, apart.", "In 97 random steps of this kind, searched with one potential, a second search with twice the tries found a path more than 0.1 eV lower, or one with no barrier, in 16, where barriers averaged 0.9 eV. Three slower ones hadn't ended, and neither search can find a mechanism that wasn't among its routes.", "In our DFT code, a finer k-mesh moved barriers and reaction energies by under 0.01 eV on average (under 1%), and by 0.17 eV at most.", "Energies are electronic ones, extrapolated to no smearing, with no zero-point, thermal or entropy terms and no spin–orbit coupling. They hold for this slab and coverage, and the slab's size wasn't varied for this case."], "doubts": ["Some of these results are doubtful; see the notes after them."], "reacting_bonds": {"site_and_mechanism": "at an OH bonded to one Zr, with that group's own hydrogen", "bonds_to_form": ["H118–C124", "In119–O116"], "bonds_to_break": ["O116–H118", "In119–C124"]}, "outcome": "One saddle was found on the path.", "values": [{"quantity": "barrier", "definition": "The energy of the saddle less that of the adsorbed complex. The path itself starts 0.05 eV above the latter, and no barrier between those two was calculated.", "eV": {"r²SCAN+rVV10": 0.51, "HSE06-D3(BJ)": 0.57, "rev-vdW-DF2": 0.47, "RPBE": 0.64}, "agreement": "The slab's 3 methods with dispersion span 0.10 eV, or 20% of r²SCAN+rVV10's value.", "zero_point_term_to_add_eV": {"r²SCAN+rVV10": -0.08}}, {"quantity": "saddle's energy from the gas", "definition": "The energy of the saddle less that of the reactants apart. It's negative where the saddle lies below the gas's level.", "eV": {"r²SCAN+rVV10": -0.42, "HSE06-D3(BJ)": -0.35, "rev-vdW-DF2": -0.27, "RPBE": 0.8}, "agreement": "The slab's 3 methods with dispersion agree on the sign, and span 0.15 eV, or 36% of r²SCAN+rVV10's value. RPBE, without dispersion, has the opposite sign to r²SCAN+rVV10.", "zero_point_term_to_add_eV": {"r²SCAN+rVV10": -0.04}}, {"quantity": "reverse barrier", "definition": "The energy of the saddle less that of the path's end.", "eV": {"r²SCAN+rVV10": 1.5, "HSE06-D3(BJ)": 1.49, "rev-vdW-DF2": 1.48, "RPBE": 1.78}, "agreement": "The slab's 3 methods with dispersion span 0.02 eV, or 1% of r²SCAN+rVV10's value.", "zero_point_term_to_add_eV": {"r²SCAN+rVV10": -0.12}}, {"quantity": "largest rise", "definition": "Each method's own largest rise from one state to a later one, between the reactants and the products, among the states that it calculated. In r²SCAN+rVV10 it's from the adsorbed complex to the saddle.", "eV": {"r²SCAN+rVV10": 0.51, "HSE06-D3(BJ)": 0.57, "rev-vdW-DF2": 0.47, "RPBE": 0.8}, "agreement": "The slab's 3 methods with dispersion span 0.10 eV, or 20% of r²SCAN+rVV10's value.", "zero_point_term_to_add_eV": {"r²SCAN+rVV10": -0.08}}, {"quantity": "adsorption energy", "definition": "The energy of the adsorbed complex less that of the reactants apart. It's negative where the gas binds, before it reacts. Only places near the reacting sites were searched.", "eV": {"r²SCAN+rVV10": -0.94, "HSE06-D3(BJ)": -0.92, "rev-vdW-DF2": -0.75, "RPBE": 0.17}, "agreement": "The slab's 3 methods with dispersion agree on the sign, and span 0.19 eV, or 20% of r²SCAN+rVV10's value. RPBE, without dispersion, has the opposite sign to r²SCAN+rVV10.", "zero_point_term_to_add_eV": {"r²SCAN+rVV10": 0.04}}, {"quantity": "reaction energy", "definition": "The energy of the products apart less that of the reactants apart. It's negative where the step releases energy. The surface after was relaxed from this path's end, and may not be in its lowest form.", "eV": {"r²SCAN+rVV10": -1.79, "HSE06-D3(BJ)": -1.71, "rev-vdW-DF2": -1.65, "RPBE": -1.07}, "agreement": "The slab's 3 methods with dispersion agree on the sign, and span 0.14 eV, or 8% of r²SCAN+rVV10's value. RPBE, without dispersion, has the same sign as r²SCAN+rVV10.", "zero_point_term_to_add_eV": {"r²SCAN+rVV10": 0.04}}, {"quantity": "reaction energy to the lowest product found", "definition": "The same equation's energy, to the lowest product of a separate search over sites and conformers, which a learned potential proposed and DFT relaxed. No path to that product was calculated. This case's series take this value. Its route or site, before it relaxed: at an OH on Zr, with the proton of a neighbour, an OH bonded to one Si and one Zr, with the protons on and beside the graft free to move. In it O104 is bonded to Si81 and Zr111; O105 is bonded to H108 and Si82; H108 is bonded to O105; O112 is bonded to H113 and Zr111; H113 is bonded to O112; O114 is bonded to H115, Zr111 and In119; H115 is bonded to O114; O116 is bonded to H118, Zr111 and In119; H118 is bonded to O116; In119 is bonded to C128, C124, O116 and O114.", "eV": {"r²SCAN+rVV10": -2.6, "HSE06-D3(BJ)": -2.49, "rev-vdW-DF2": -2.44, "RPBE": -1.9}, "agreement": "The slab's 3 methods with dispersion agree on the sign, and span 0.16 eV, or 6% of r²SCAN+rVV10's value. RPBE, without dispersion, has the same sign as r²SCAN+rVV10."}, {"quantity": "reaction energy before anything leaves", "definition": "The energy of the path's end less that of the reactants apart.", "eV": {"r²SCAN+rVV10": -1.93, "HSE06-D3(BJ)": -1.84, "rev-vdW-DF2": -1.75, "RPBE": -0.98}, "agreement": "The slab's 3 methods with dispersion agree on the sign, and span 0.18 eV, or 9% of r²SCAN+rVV10's value. RPBE, without dispersion, has the same sign as r²SCAN+rVV10.", "zero_point_term_to_add_eV": {"r²SCAN+rVV10": 0.08}}, {"quantity": "desorption energy of what leaves", "definition": "The energy of the products apart less that of the path's end. It includes the surface's relaxation afterwards, and no barrier to it was searched for.", "eV": {"r²SCAN+rVV10": 0.13, "HSE06-D3(BJ)": 0.12, "rev-vdW-DF2": 0.1, "RPBE": -0.09}, "agreement": "The slab's 3 methods with dispersion agree on the sign, and span 0.03 eV, or 23% of r²SCAN+rVV10's value. RPBE, without dispersion, has the opposite sign to r²SCAN+rVV10.", "zero_point_term_to_add_eV": {"r²SCAN+rVV10": -0.03}}], "rate_constants": {"about": "log₁₀ of rates in s⁻¹ over one saddle at one site, by harmonic transition-state theory. Each takes its method's energies, and r²SCAN+rVV10's quantum vibrations of the atoms that the zero-point terms cover, with those under 50 cm⁻¹ raised to that. The spread is that of the methods with dispersion. It isn't the whole error, since tunnelling, other paths, anharmonic motion and the other atoms' entropy are left out. None is given where a barrier is too low for the theory, or from a molecule that the method binds by under 3kT. They haven't been checked against measurements, and aren't rates of growth or etching.", "tables": [{"of": "From the gas over the saddle. It's for a free site and an ideal gas at 1 Torr, and holds while adsorbed molecules mostly desorb again. None is given where they would mostly fill the site.", "rates": [{"celsius": 100, "log10_per_second": {"r²SCAN+rVV10": null, "HSE06-D3(BJ)": null, "rev-vdW-DF2": 3.6, "RPBE": -10.9}}, {"celsius": 200, "log10_per_second": {"r²SCAN+rVV10": 4.3, "HSE06-D3(BJ)": 3.5, "rev-vdW-DF2": 2.7, "RPBE": -8.7}, "spread_in_decades": 1.6}, {"celsius": 300, "log10_per_second": {"r²SCAN+rVV10": 3.5, "HSE06-D3(BJ)": 2.8, "rev-vdW-DF2": 2.2, "RPBE": -7.3}, "spread_in_decades": 1.3}, {"celsius": 400, "log10_per_second": {"r²SCAN+rVV10": 2.9, "HSE06-D3(BJ)": 2.3, "rev-vdW-DF2": 1.8, "RPBE": -6.3}, "spread_in_decades": 1.1}]}, {"of": "From the adsorbed complex over the saddle. The molecule can desorb instead, so this doesn't rank gases by how readily they react.", "rates": [{"celsius": 100, "log10_per_second": {"r²SCAN+rVV10": 6.0, "HSE06-D3(BJ)": 5.3, "rev-vdW-DF2": 6.6, "RPBE": null}, "spread_in_decades": 1.3}, {"celsius": 200, "log10_per_second": {"r²SCAN+rVV10": 7.2, "HSE06-D3(BJ)": 6.6, "rev-vdW-DF2": 7.6, "RPBE": null}, "spread_in_decades": 1.0}, {"celsius": 300, "log10_per_second": {"r²SCAN+rVV10": 7.9, "HSE06-D3(BJ)": 7.4, "rev-vdW-DF2": 8.3, "RPBE": null}, "spread_in_decades": 0.9}, {"celsius": 400, "log10_per_second": {"r²SCAN+rVV10": 8.4, "HSE06-D3(BJ)": 8.0, "rev-vdW-DF2": 8.7, "RPBE": null}, "spread_in_decades": 0.7}]}, {"of": "Backwards from the path's end over the saddle. The molecule can desorb instead, so this doesn't rank gases by how readily they react.", "rates": [{"celsius": 100, "log10_per_second": {"r²SCAN+rVV10": -7.9, "HSE06-D3(BJ)": null, "rev-vdW-DF2": null, "RPBE": null}}]}]}, "notes": ["In the search for the lowest product the protons around the graft could move. So its bridging O usually keeps an H, with a neighbouring group having lost one instead, and the graft can gain a further bond to the surface. The equation shows neither.", "HSE06-D3(BJ)'s exact exchange is on VASP's coarser grid (PRECFOCK = Fast). "], "states": {"about": "All of these are r²SCAN+rVV10's, unless a key names another method. An atom's number is its place in the cell, and a bonded neighbour is any atom within about 1.3 times the sum of the covalent radii, which at a saddle can be a mere contact. Energies count from the surface before the step, with any arriving gas far away. An imaginary wavenumber is from DFT's curvature along a direction that the optimiser's model gave, so its size is roughly a lower limit. Stiff vibrations are the harmonic ones above 1300 cm⁻¹, of the atoms around the reacting bonds alone. A slab's gap and edges are those of the whole thin slab at its k-points, surface states and underside included, so they aren't the material's own. Where a molecule has no bound empty level, its LUMO is a state of its box. The dipole is the whole cell's, and is positive where its positive end is on top. Bader's charges are from VASP's smooth valence density, in basins that critic2 found, and in tests lay up to 0.23 e from those of our DFT code (about 6% of Si's, and 10% of H's). ", "in_order": [{"state": "the surface before the step", "is": "a minimum", "lengths_Å": {"O116–H118": 0.96}, "stiff_vibrations_per_cm": [3360, 3800], "bonded_neighbours_Å": {"O116": "H118 0.96, Zr111 2.05", "H118": "O116 0.96"}, "bader_charges_e": {"O116": -1.35, "H118": 0.68}, "gap_eV": {"r²SCAN+rVV10": 6.41, "HSE06-D3(BJ)": 7.47}, "band_edges_from_the_vacuum_eV": {"r²SCAN+rVV10": {"highest_filled": -7.67, "lowest_empty": -1.26}, "HSE06-D3(BJ)": {"highest_filled": -8.6, "lowest_empty": -1.13}}, "dipole_e_Å": 0.38}, {"state": "the arriving gas", "is": "a molecule of InC₃H₉", "lengths_Å": {"In119–C124": 2.17}, "bonded_neighbours_Å": {"In119": "C120 2.17, C124 2.17, C128 2.17", "C124": "H125 1.09, H126 1.09, H127 1.09, In119 2.17"}, "bader_charges_e": {"In119": 1.19, "C124": -0.28}, "homo_lumo_gap_eV": {"r²SCAN+rVV10": 4.72, "HSE06-D3(BJ)": 5.37}}, {"state": "the adsorbed complex", "is": "a minimum off the path, the lowest that was found with the gas whole, which may lie at another site", "energy_eV": -0.94, "lengths_Å": {"In119–C124": 2.17, "In119–O114": 2.44, "In119–Zr111": 3.91}, "bonded_neighbours_Å": {"Zr111": "O98 1.94, O112 1.99, O114 2.00, O116 2.03, O104 2.36", "O114": "H115 0.96, Zr111 2.00, In119 2.44", "In119": "C124 2.17, C128 2.18, C120 2.20, O114 2.44", "C124": "H126 1.09, H127 1.09, H125 1.10, In119 2.17"}, "bader_charges_e": {"Zr111": 2.67, "O114": -1.3, "In119": 1.27, "C124": -0.38, "sum over the atoms from the gas": 0.0}, "gap_eV": {"r²SCAN+rVV10": 3.79, "HSE06-D3(BJ)": 4.69}, "dipole_e_Å": 0.25, "other_bonds_since_the_reactants": "O114–In119 formed"}, {"state": "the path's start", "is": "a minimum", "energy_eV": -0.89, "lengths_Å": {"H118–C124": 2.23, "In119–O116": 3.72, "O116–H118": 0.97, "In119–C124": 2.19}, "other_bonds_since_the_reactants": "O97–In119 formed"}, {"state": "the saddle", "is": "a saddle", "energy_eV": -0.42, "lengths_Å": {"H118–C124": 1.52, "In119–O116": 3.16, "O116–H118": 1.13, "In119–C124": 2.38}, "angles_deg": {"O116–H118–C124": 169, "In119–C124–H118": 74, "H118–O116–In119": 42, "C124–In119–O116": 55}, "imaginary_wavenumber_per_cm": 595, "bonded_neighbours_Å": {"O116": "H101 1.05, H118 1.13, Zr111 2.07", "H118": "O116 1.13", "In119": "C128 2.15, C120 2.16, C124 2.38, O97 2.26", "C124": "H126 1.09, H125 1.10, H127 1.10, In119 2.38"}, "bader_charges_e": {"O116": -1.33, "H118": 0.54, "In119": 1.34, "C124": -0.44}, "gap_eV": {"r²SCAN+rVV10": 4.48, "HSE06-D3(BJ)": 5.25}, "dipole_e_Å": 0.36, "other_bonds_since_the_reactants": "O97–In119 and H101–O116 formed, and O97–H101 parted"}, {"state": "the path's end", "is": "a minimum", "energy_eV": -1.93, "lengths_Å": {"H118–C124": 1.09, "In119–O116": 2.33, "O116–H118": 2.93, "In119–C124": 3.44}, "bonded_neighbours_Å": {"O116": "H101 0.99, Zr111 2.04, In119 2.33", "H118": "C124 1.09", "In119": "C120 2.14, C128 2.14, O97 2.17, O116 2.33", "C124": "H125 1.09, H118 1.09, H127 1.09, H126 1.09"}, "bader_charges_e": {"O116": -1.34, "H118": -0.02, "In119": 1.41, "C124": 0.01}, "gap_eV": {"r²SCAN+rVV10": 5.06, "HSE06-D3(BJ)": 5.76}, "dipole_e_Å": 0.48, "other_bonds_since_the_reactants": "O97–In119 and H101–O116 formed, and O97–H101 parted"}, {"state": "the surface after the step", "is": "a minimum", "lengths_Å": {"In119–O116": 2.33}, "bonded_neighbours_Å": {"O116": "H101 0.99, Zr111 2.04, In119 2.33", "In119": "C120 2.14, C128 2.14, O97 2.16, O116 2.33"}, "bader_charges_e": {"O116": -1.33, "In119": 1.4}, "gap_eV": {"r²SCAN+rVV10": 5.06, "HSE06-D3(BJ)": 5.75}, "band_edges_from_the_vacuum_eV": {"r²SCAN+rVV10": {"highest_filled": -6.41, "lowest_empty": -1.35}, "HSE06-D3(BJ)": {"highest_filled": -6.94, "lowest_empty": -1.19}}, "dipole_e_Å": 0.46, "other_bonds_since_the_reactants": "O97–In119 and H101–O116 formed, and O97–H101 parted"}, {"state": "the leaving gas", "is": "a molecule of CH₄", "lengths_Å": {"H118–C124": 1.09}, "bonded_neighbours_Å": {"H118": "C124 1.09", "C124": "H118 1.09, H125 1.09, H127 1.09, H126 1.09"}, "bader_charges_e": {"H118": 0.0, "C124": 0.05}, "homo_lumo_gap_eV": {"r²SCAN+rVV10": 9.68, "HSE06-D3(BJ)": 10.15}}]}, "structures": {"about": "Positions in Å of the reacting groups and the atoms that hold them, with the vacuum along +z. The slab is periodic in its plane, so two bonded atoms may be printed a cell apart. The minima and saddles are r²SCAN+rVV10's.", "the path's start": "O97 4.91 7.72 14.07; H101 4.54 8.56 14.45; Zr111 2.73 11.38 15.36; O116 3.98 9.76 15.47; H118 3.92 9.18 16.25; In119 4.47 6.10 15.94; C120 2.41 5.65 15.40; H121 2.04 4.88 16.10; H122 2.36 5.26 14.38; H123 1.78 6.54 15.48; C124 4.77 7.58 17.54; H125 3.86 8.12 17.83; H126 5.56 8.29 17.32; H127 5.09 7.02 18.43; C128 6.03 4.62 15.68; H129 6.51 4.41 16.64; H130 5.60 3.69 15.28; H131 6.81 4.96 14.99", "the saddle": "O97 4.91 7.96 13.96; H101 4.24 9.05 14.64; Zr111 2.74 11.38 15.30; O116 3.79 9.61 15.41; H118 3.87 8.84 16.24; In119 4.65 6.58 15.72; C120 2.82 5.53 15.27; H121 2.81 4.54 15.73; H122 2.71 5.42 14.20; H123 1.98 6.11 15.66; C124 4.06 8.03 17.51; H125 3.13 8.55 17.79; H126 4.90 8.57 17.95; H127 3.99 7.08 18.05; C128 6.70 6.16 16.19; H129 6.78 5.51 17.06; H130 7.21 5.67 15.36; H131 7.21 7.10 16.42", "the path's end": "O97 5.15 8.07 13.86; H101 4.10 9.32 14.53; Zr111 2.66 11.34 15.35; O116 3.66 9.55 15.39; H118 2.27 8.67 17.82; In119 4.49 7.41 15.82; C120 2.84 6.08 15.52; H121 2.82 5.30 16.28; H122 2.94 5.62 14.53; H123 1.91 6.64 15.55; C124 2.67 8.11 18.66; H125 2.07 8.32 19.55; H126 3.70 8.42 18.85; H127 2.64 7.04 18.45; C128 6.23 7.86 16.99; H129 6.04 7.75 18.06; H130 7.04 7.18 16.71; H131 6.54 8.88 16.78"}, "notes_on_the_results": {"doubts": ["By the path's end, O97–H101 parted too. The equation doesn't show that, and the energies include it."]}, "run_times": ["search for the lowest product with the learned potential PET-MAD and D3(BJ), 5 runs (117 to 131 atoms): 507 to 877 s each on 16 vCPUs (AMD EPYC).", "first guesses at the step's saddles with the learned potential PET-MAD and D3(BJ), 5 runs (117 to 131 atoms): 339 to 599 s each on 16 vCPUs (AMD EPYC, Intel Xeon).", "relaxations with a learned potential, and not DFT, 6 runs (115 to 131 atoms): 28 to 68 s each on one shared H100.", "checks of the proposed structures with the learned potential PET-MAD and D3(BJ), 6 runs (117 to 131 atoms): 30 to 219 s each on 8 vCPUs (AMD EPYC, Intel Xeon).", "r²SCAN+rVV10 relaxation in VASP, with the learned potential PET-MAD choosing the steps, 32 runs (112 to 131 atoms): 310 to 1,072 s each on 32 vCPUs (AMD EPYC, Intel Xeon).", "r²SCAN+rVV10 single point in VASP, after a rough start in RPBE, 35 runs (112 to 131 atoms): 242 to 2,310 s each on 32 vCPUs (AMD EPYC, Intel Xeon).", "r²SCAN+rVV10 relaxation of a molecule in VASP, with the learned potential PET-MAD choosing the steps, 5 runs (3 to 13 atoms): 92 to 1,842 s each on 8 vCPUs (AMD EPYC, Intel Xeon).", "r²SCAN+rVV10 single point of a molecule in VASP, after a rough start in RPBE, 5 runs (3 to 13 atoms): 82 to 201 s each on 8 vCPUs (AMD EPYC, Intel Xeon).", "search for the step's paths with the learned potential PET-MAD and D3(BJ) (131 atoms): 4,415 s on 16 vCPUs (AMD EPYC).", "searches for saddles and their ends with a learned potential, and not DFT, 3 runs (131 atoms): 17 to 109 s each on one shared H100.", "turning groups about their bonds, with no energies: 2 s on 4 vCPUs (Intel Xeon).", "r²SCAN+rVV10 search for saddles and their ends in VASP, with the learned potential PET-MAD choosing the steps (131 atoms): 15,300 s on 32 vCPUs (AMD EPYC).", "relaxations with the learned potential PET-MAD and D3(BJ), 2 runs (126 atoms): 59 to 153 s each on 16 vCPUs (AMD EPYC, Intel Xeon).", "rev-vdW-DF2 single point in VASP, after a rough start in RPBE, 6 runs (118 to 131 atoms): 264 to 863 s each on 16 vCPUs (AMD EPYC, Intel Xeon).", "RPBE single point in VASP, after a rough start in RPBE, 6 runs (118 to 131 atoms): 219 to 749 s each on 16 vCPUs (AMD EPYC, Intel Xeon).", "HSE06-D3(BJ) single point in VASP, after a rough start in RPBE, 6 runs (118 to 131 atoms): 601 to 843 s each on 32 vCPUs (AMD EPYC, Intel Xeon).", "rev-vdW-DF2 single point of a molecule in VASP, after a rough start in RPBE, 2 runs (5 to 13 atoms): 40 to 94 s each on 8 vCPUs (Intel Xeon).", "RPBE single point of a molecule in VASP, after a rough start in RPBE, 2 runs (5 to 13 atoms): 17 to 39 s each on 8 vCPUs (AMD EPYC, Intel Xeon).", "HSE06-D3(BJ) single point of a molecule in VASP, after a rough start in RPBE, 2 runs (5 to 13 atoms): 26 to 58 s each on 8 vCPUs (Intel Xeon).", "r²SCAN+rVV10 force constants by finite differences in VASP, 5 runs (118 to 131 atoms): 2,587 to 10,818 s each on 32 vCPUs (AMD EPYC, Intel Xeon).", "r²SCAN+rVV10 force constants by finite differences in VASP, 2 runs (5 to 13 atoms): 688 to 3,836 s each on 8 vCPUs (Intel Xeon)."]}